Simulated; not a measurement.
{"formula": "TiAgAu4", "space_group": "Pmmm", "property": "magnetocrystalline anisotropy and orbital moments", "method": {"name": "r²SCAN with spin–orbit coupling, in the projected form, by second variation, summed by tetrahedra", "program": "dft", "known_error": "On 20 ferromagnetic metals in our tests, given their measured structures and orders, it had the measured easy direction for 16 and the anisotropy constant within a factor of two for 10, but another order can reverse its sign. r²SCAN has no unique form for spins that can tilt. On 60 random magnets with small cells, in the DFT code but with smearing, older PAW data and coarser k-meshes, the spin–orbit part in its multicollinear form, which we trust less, differed from the projected form's by a median of 21%, and had the other sign for 6. In the projected form, second variation came within 10% of self-consistent runs for 56 of the 58 of those that had both."}, "notes": ["These values belong to the calculated collinear order, which may well not be the real one, and another order would have others.", "With so heavy an element, second variation can be a third off a self-consistent result.", "An element's sites are numbered as they come in the structure.", "The remaining notes are on the crystal's structure and ground state.", "r²SCAN can give a metal moments that are too large, or that the real one lacks, and can choose the wrong order."], "caution": "Some of these results are doubtful; see the notes after them.", "values": {"anisotropy_constant_MJ_per_m3": 0.16, "anisotropy_energy_meV_per_magnetic_atom": 0.11, "easy_axis": "c", "hard_axis": "a", "direction_is_clear_of_the_k_point_error": false, "spin_magnetisation_T": 0.11, "orbital_moments_μB": {"spins along c": {"Ti": 0.047}, "spins along b": {"Ti": 0.035}}}, "structure": {"cell": {"a": 3.044, "b": 3.818, "c": 8.908}, "sites": [["Ti", "1a", 0, 0, 0], ["Ag", "1h", 0.5, 0.5, 0.5], ["Au", "2q", 0, 0, 0.3295], ["Au", "2t", 0.5, 0.5, 0.1592]], "relaxed_in": "r²SCAN", "starting_structure": "a calculated one from the Alexandria database"}, "ground_state": {"method": "r²SCAN", "program": "dft", "energy_above_hull_meV_per_atom": 53, "magnetic_order": "ferromagnetic", "kind_of_order_is_decided_in_this_method": false}, "notes_on_the_results": {"notes": ["Spin–orbit coupling is added to the collinear state by second variation. In r²SCAN the spin moments within atomic spheres are Ti 0.76 μB.", "The easiest direction comes out as c. Spins along b cost 0.106 meV per magnetic atom more, and along a, the hardest, 0.401. The barrier between the first two is K = 0.165 MJ/m³, to within about 0.152 from the k-points and how they are summed. K is too near its error, so which direction is easier isn't settled.", "In meV per magnetic atom, the energy along b less that along c is made of +0.047 from spin–orbit coupling in second variation with smearing, +0.063 from removing the smearing and −0.004 from the dipolar fields between the atoms (without a sample's shape). Half the change in each element's spin–orbit energy is Ti +0.003, Ag +0.007, Au +0.064. That splits what two elements cause together equally between them, and would add up to the first part if second order were exact. Here the shares add up to +0.073, which is far from it, so they are at best a rough guide to which element causes the anisotropy.", "Orbital moments are means over a site's atoms, projected on orthogonalised (Löwdin) atomic orbitals, in second variation, and positive where parallel to the atom's spin.", "The anisotropy field 2|K|/M would be 3.66 T and the hardness 4.02, but no field, magnetic hardness or energy product is given as a value, since K's sign isn't settled.", "The dipolar part is summed over the spin density of the run without spin–orbit coupling. It leaves out each atom's field on itself, taking an atom to be all the points that lie nearest to it. With touching spheres as the atoms, it would be −0.003 meV per magnetic atom, in place of −0.004.", "In its projected form, r²SCAN sees the spin density only along the direction that is being tested, so a tilt of the spins away from that direction has no exchange field.", "The finest k-mesh has 5,832 points. The directions' energies are summed on it by tetrahedra, which have no smearing but converge more slowly with the k-mesh. The density, the spin and orbital moments and the elements' shares have a Gaussian smearing of 0.1 eV. The PAW data and the cutoff, of 462 eV, are the defaults of the DFT code.", "The anisotropy is for 0 K, and includes the dipolar energy. We haven't tested the orbital moments against measurements. The anisotropy belongs to the distorted crystal, and can be quite different in space group P4/mmm, with which the relaxation began.", "The remaining notes are on the crystal's structure and ground state.", "The crystal's relaxation began in space group P4/mmm with 6 atoms in the primitive cell, and didn't keep that symmetry.", "The magnetic order is undecided, since the lowest states are too close to rank with confidence."]}, "run_times": {"this_property": ["r²SCAN single point (12 atoms, 216 k-points, spin-polarised): 23 s on 8 vCPUs (Intel Xeon).", "NumPy and SciPy, dipolar sum over the spin density: 5 s on 8 vCPUs (Intel Xeon).", "r²SCAN single point with force-theorem magnetic anisotropy, continued from the converged state, 2 runs (12 atoms, 216 k-points, spin-polarised): 4.1 min (1,728-point k-mesh for the non-self-consistent bands) and 7.9 min (5,832-point k-mesh for the non-self-consistent bands) on 8 vCPUs (Intel Xeon).", "Together these used 1.7 vCPU-hours."]}}